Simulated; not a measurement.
{"formula": "Ag2HgSiTe2Se2", "space_group": "C2", "property": "Bader charges", "method": {"name": "r²SCAN+rVV10, with Bader's analysis of the density", "program": "our DFT code", "known_error": "In our tests on over 100 crystals, our DFT code's and VASP's mean charges of an element differed by 0.01 e in the median, and by about 0.3 e at most, in perchlorates, where our DFT code's match a calculation with all the electrons."}, "notes": ["A Bader charge is not an oxidation state: in a salt it's usually smaller, and in an alloy it also counts how the atoms share the space.", "Our own script averages the atoms' charges, and gives any maximum of the density on a bond between two like atoms of a non-metal or metalloid to those atoms.", "The values leave out spin–orbit coupling.", "The remaining notes are on the crystal's structure and ground state.", "The ground state's two gaps alone don't show whether spin–orbit coupling has inverted the bands.", "r²SCAN+rVV10 puts Cu's and Ag's filled d levels too high, so such a compound's gap is typically 0.6 to 1.1 eV too narrow, and can close.", "With spin–orbit coupling a gap in r²SCAN+rVV10 is usually too narrow, unless the bands are inverted, so it needn't be nearer the real one than the gap without."], "values": {"mean_charges_e": {"Ag": 0.24, "Hg": 0.29, "Si": 1.56, "Te": -0.3, "Se": -0.86}, "mean_basin_volumes_Å3": {"Ag": 23.4, "Hg": 28.1, "Si": 12.5, "Te": 36.1, "Se": 30.7}}, "structure": {"cell": {"a": 13.377, "b": 6.056, "c": 6.024, "beta": 115.11}, "sites": [["Ag", "4c", 0.2454, 0, 0.292], ["Hg", "2a", 0, 0.609, 0], ["Si", "2b", 0, 0.0854, 0.5], ["Te", "4c", 0.1346, 0.8299, 0.8264], ["Se", "4c", 0.1062, 0.2772, 0.3553]], "relaxed_in": "r²SCAN+rVV10", "starting_structure": "a calculated one from the Open Quantum Materials Database"}, "ground_state": {"method": "r²SCAN+rVV10", "program": "our DFT code", "energy_above_hull_meV_per_atom": 67, "magnetic_order": "none"}, "run_times": {"this_property": ["Our DFT code, r²SCAN+rVV10 single point with Bader charges (8 atoms, 200 k-points): 33 s on 4 vCPUs (AMD EPYC)."]}}